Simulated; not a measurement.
{"material": "TaN on InGaAs₂(110)", "family": "semiconductors under one contact", "design": {"semiconductor": "InGaAs2", "face": "(110)", "contact": "TaN"}, "name": "TaN on InGaAs₂(110)", "semiconductor": "InGaAs2", "semiconductor_face": "(110)", "contact": "TaN", "contact_structure": "rock salt", "contact_space_group": "Fm-3m", "spin": "none, so any magnetic order is left out", "terminating_element": null, "segregated_element": null, "method": "Periodic cells of alternating semiconductor and contact, each with two interfaces and its own orientation of the contact, which takes the strain. The learned potential PET-MAD chose each cell's endings and arrangement. Our DFT code then relaxed all but the semiconductor's middle in r²SCAN (PAW, 480 eV). A barrier joins r²SCAN's Fermi level to the bulk's HSE06 band edges through the electrostatic potential in that middle, with spin–orbit coupling in the valence edge. It and the interface energy are means of the cell's two interfaces. The interface energy is against the bulk semiconductor and a bulk supercell of the strained contact that is free to distort, at the chemical potentials given, which are in the middle of any range that is left free, and against the pure element for any added atoms. That supercell has the area in which the cell was searched, and is at least 8 Å thick. The interface energy with no reservoir has each cell at the potentials that favour it least, of those that the two crystals allow with the difference between the two mixed elements held as given. A relaxation has settled once its forces are under 0.12 eV/Å and the next step promises under 0.03 eV, or once they are under 0.35 eV/Å and two steps have gained under 0.03 eV.", "check_against_measurements": {"summary": "The calculated electron barriers were compared with 84 published values, for cleanly laid metals and a few silicides on 16 semiconductors, and their difference between two semiconductors under one contact was 0.42 eV off (root mean square), or 0.38 eV without two partly finished cases. Diamond, SiC, GaN and ZnO were then set aside, as their barriers had been 0.6 to 1.2 eV off in separate checks of changing the contact, and on the other eleven it was 0.30 eV off, against 0.58 eV for predicting none, with barriers that were 0.16 eV too low on average, and nearly 0.4 eV on ZnS, ZnTe and CdTe. The difference between two contacts on one III–V crystal was worse than predicting none, and so was that between two nitrides or other such compounds on Si or Ge. On Ge, counting a later comparison, six of the seven contacts that were calculated under 0.35 eV measure 0.49 to 0.60. The ordered alloys, InAs, GaSb, AlSb, AlP, BP, BAs, BeTe, CdSe, the polar faces of CdS, compound contacts on any of these but Si and Ge, hole barriers, interface energies and the effect of changing the face are unchecked.", "properties": {"electron barrier": {"bar": "missed, with an error in a change of 0.42 eV, against a bar of 0.40 and 1.50 for predicting no change, once two partly finished cases are counted", "least_change_taken_as_resolved": "0.45 eV"}}, "failed": {"a barrier's change between two contacts on one III–V crystal": "an error in a change of 0.22 eV, against a bar of 0.40 and 0.17 for predicting no change", "a barrier's change between two nitrides or other such compounds on Si or Ge": "an error in a change of 0.36 eV, against a bar of 0.40 and 0.26 for predicting no change"}}, "notes": ["arsenic's chemical potential is against its layers as r²SCAN relaxed them, which lie much further apart than in grey arsenic", "every interface is clean and at 0 K; the search lets the outer 3 to 4 Å of each crystal mix, which for a reactive metal can take up most or all of the contact, as that may be only 11 Å thick", "the search is short and can miss the lowest arrangement, and the barriers have no image lowering or band bending", "the k-mesh is shifted to leave out the zone's centre, so states at a band's very edge aren't sampled; a negative barrier means that the Fermi level lies in the band, and its size is rough", "VASP supplied the band edges' small steps from the k-mesh to the true extrema, and the spin–orbit shift", "the two mixed elements' chemical potentials differ as the energies of formation of InAs and GaAs do, or as nearly as the contact allows", "InGaAs₂ is an ordered crystal, which stands for the alloy with equal parts"], "caution": "Some of these results are doubtful; see the notes after them.", "electron_barrier_eV": 0.09, "hole_barrier_eV": 0.43, "hse06_band_gap_eV": 0.52, "interface_energy_J_per_m2": 0.88, "interface_energy_with_no_reservoir_J_per_m2": 1.57, "values_are": "means over the cells", "cells_without_a_result": 0, "barrier_standard_error_eV": 0.23, "barrier_standard_error_is": "from these cells' scatter", "chemical_potentials_against_the_elements_eV": {"In": -0.36, "Ga": -0.49, "As": -0.36, "Ta": -0.96, "N": -0.96}, "cells": [{"contact_face": "(100)", "contact_strains_percent": [0.2, -4.8], "area_angstrom2": 73.8, "formula": "As36Ga18In18N48Ta45", "electron_barrier_eV": 0.02, "hole_barrier_eV": 0.5, "interface_energy_J_per_m2": 0.71, "rough_electron_barriers_at_the_semiconductors_upper_and_lower_faces_from_the_field_in_its_middle_eV": [-0.07, 0.11], "k_mesh": [4, 2, 1], "largest_force_eV_per_angstrom": 0.202, "relaxation_settled": false, "thickest_mixed_layer_angstrom": 0.0, "contact_atoms": 93, "contact_atoms_over_3.6_angstrom_from_the_semiconductors": 66, "structure_from_the_learned_potential": {"lattice_angstrom": [[0.0, 5.92, 0.0], [-12.462, 0.0, 0.0], [-4.024, -1.398, 39.686]], "species": ["N", "N", "N", "N", "N", "N", "Ta", "Ta", "N", "Ta", "N", "Ta", "Ta", "Ta", "Ta", "Ta", "Ta", "N", "N", "N", "Ta", "Ta", "N", "Ta", "Ta", "N", "N", "N", "N", "Ta", "Ga", "As", "As", "Ga", "As", "Ga", "As", "As", "In", "In", "As", "In", "Ga", "Ga", "Ga", "As", "As", "As", "As", "In", "As", "In", "As", "In", "Ga", "As", "Ga", "As", "Ga", "As", "As", "In", "As", "In", "As", "In", "Ga", "As", "Ga", "As", "Ga", "As", "As", "In", "As", "In", "As", "In", "Ga", "As", "Ga", "As", "Ga", "As", "As", "As", "As", "In", "In", "In", "Ga", "As", "Ga", "As", "Ga", "As", "As", "In", "As", "In", "As", "In", "Ta", "Ta", "N", "N", "N", "N", "Ta", "Ta", "N", "N", "N", "Ta", "Ta", "Ta", "N", "Ta", "Ta", "Ta", "Ta", "Ta", "Ta", "Ta", "Ta", "N", "N", "N", "N", "N", "N", "N", "N", "N", "N", "N", "N", "N", "N", "N", "N", "Ta", "Ta", "Ta", "Ta", "Ta", "Ta", "Ta", "Ta", "N", "N", "N", "N", "N", "N", "N", "N", "Ta", "Ta", "Ta", "Ta", "Ta", "Ta", "Ta", "Ta"], "cartesian_positions_angstrom": [[-11.096, 4.917, -16.505], [-4.864, 2.017, -16.61], [-11.195, 2.017, -16.536], [-1.825, 1.954, -16.497], [-8.008, 4.974, -16.496], [-4.968, 4.914, -16.536], [-9.589, 0.551, -16.296], [-6.437, 0.561, -16.311], [-1.772, 4.978, -16.552], [-3.368, 0.428, -16.286], [-8.014, 1.949, -16.539], [-6.491, 3.42, -16.27], [-3.319, 3.525, -16.236], [-0.237, 0.499, -16.25], [-9.527, 3.412, -16.252], [-0.296, 3.472, -16.231], [-11.346, 4.919, -14.306], [-6.357, 0.46, -14.33], [-3.556, 0.713, -14.282], [-9.593, 0.436, -14.187], [-8.183, 4.927, -14.224], [-10.952, 1.964, -14.185], [-6.368, 3.506, -14.211], [-4.66, 4.905, -14.196], [-1.71, 1.975, -14.177], [-0.237, 0.516, -14.112], [-3.507, 3.262, -14.119], [-9.621, 3.523, -14.062], [-0.225, 3.404, -14.035], [-5.201, 1.957, -13.616], [-8.248, 5.784, -11.579], [-10.428, 1.392, -11.582], [-2.097, 1.33, -11.569], [-4.133, 5.623, -11.538], [-6.114, 1.402, -11.333], [-0.011, 0.294, -10.917], [-8.303, 4.607, -9.368], [-4.136, 4.585, -9.305], [-10.34, 2.967, -9.436], [-2.135, 2.922, -9.434], [-0.016, 4.488, -9.243], [-6.219, 3.039, -9.288], [-8.322, 5.923, -7.268], [-12.457, 5.932, -7.226], [-4.138, 5.95, -7.243], [-10.386, 1.387, -7.31], [-2.064, 1.382, -7.296], [-6.235, 1.362, -7.272], [-8.308, 4.557, -5.193], [-10.385, 2.96, -5.193], [-4.154, 4.557, -5.193], [-6.231, 2.96, -5.193], [-12.462, 4.557, -5.193], [-2.077, 2.96, -5.193], [-8.308, 0.0, -3.116], [-10.385, 1.363, -3.116], [-4.154, 0.0, -3.116], [-6.231, 1.363, -3.116], [-12.462, 0.0, -3.116], [-2.077, 1.363, -3.116], [-8.308, 4.557, -1.038], [-10.385, 2.96, -1.038], [-4.154, 4.557, -1.038], [-6.231, 2.96, -1.038], [-12.462, 4.557, -1.038], [-2.077, 2.96, -1.038], [-8.308, 0.0, 1.038], [-10.385, 1.363, 1.038], [-4.154, 0.0, 1.038], [-6.231, 1.363, 1.038], [-12.462, 0.0, 1.038], [-2.077, 1.363, 1.038], [-8.308, 4.557, 3.116], [-10.385, 2.96, 3.116], [-4.154, 4.557, 3.116], [-6.231, 2.96, 3.116], [-12.462, 4.557, 3.116], [-2.077, 2.96, 3.116], [-8.308, 0.0, 5.193], [-10.385, 1.363, 5.193], [-4.154, 0.0, 5.193], [-6.231, 1.363, 5.193], [-12.462, 0.0, 5.193], [-2.077, 1.363, 5.193], [-0.03, 4.534, 7.226], [-8.26, 4.566, 7.28], [-4.184, 4.571, 7.309], [-10.356, 3.048, 7.193], [-2.142, 2.966, 7.265], [-6.212, 2.909, 7.314], [-12.467, 6.012, 9.177], [-10.37, 1.389, 9.207], [-8.303, 5.924, 9.366], [-2.109, 1.339, 9.331], [-4.165, 5.806, 9.49], [-6.216, 1.32, 9.42], [-12.35, 4.77, 11.306], [-10.452, 2.595, 11.466], [-8.464, 4.706, 11.516], [-1.983, 2.65, 11.58], [-4.124, 4.407, 11.556], [-6.369, 2.811, 11.601], [-10.533, 4.985, 13.31], [-1.085, 5.034, 13.543], [-12.072, 0.477, 14.148], [-9.086, 0.574, 14.098], [-5.887, 0.538, 14.109], [-2.598, 0.46, 14.212], [-4.387, 5.043, 14.224], [-7.596, 5.04, 14.269], [-12.075, 3.683, 14.274], [-9.107, 3.578, 14.226], [-5.876, 3.598, 14.198], [-7.252, 2.052, 14.289], [-1.227, 2.055, 14.34], [-10.528, 2.048, 14.322], [-2.555, 3.721, 14.347], [-5.793, 0.628, 16.293], [-8.968, 0.545, 16.325], [-2.734, 0.63, 16.289], [-12.049, 0.629, 16.334], [-5.848, 3.509, 16.315], [-2.68, 3.494, 16.338], [-12.09, 3.489, 16.371], [-8.901, 3.586, 16.354], [-4.267, 2.097, 16.605], [-1.163, 2.028, 16.644], [-4.261, 5.0, 16.542], [-7.311, 5.058, 16.603], [-10.448, 2.097, 16.603], [-10.536, 4.99, 16.637], [-7.424, 2.037, 16.629], [-1.153, 5.045, 16.671], [-2.659, 3.557, 18.633], [-12.119, 3.533, 18.629], [-8.872, 3.573, 18.597], [-5.874, 3.533, 18.576], [-2.778, 0.572, 18.592], [-11.994, 0.596, 18.586], [-8.993, 0.564, 18.558], [-5.758, 0.603, 18.566], [-1.156, 5.078, 18.873], [-10.506, 4.972, 18.865], [-7.35, 5.084, 18.877], [-4.279, 4.976, 18.891], [-1.162, 2.005, 18.91], [-10.481, 2.118, 18.887], [-7.396, 2.015, 18.884], [-4.257, 2.113, 18.884], [-1.085, 2.059, 21.196], [-10.563, 2.06, 21.147], [-7.307, 2.068, 21.178], [-4.327, 2.072, 21.192], [-1.217, 5.031, 21.173], [-10.424, 5.029, 21.123], [-7.439, 5.019, 21.138], [-4.2, 5.016, 21.165], [-12.056, 3.605, 20.873], [-8.938, 3.48, 20.871], [-5.823, 3.596, 20.872], [-2.695, 3.485, 20.885], [-12.052, 0.528, 20.868], [-8.926, 0.643, 20.872], [-5.816, 0.531, 20.861], [-2.723, 0.639, 20.878]]}, "structure_relaxed_in_r2scan": {"lattice_angstrom": [[0.0, 5.92, 0.0], [-12.462, 0.0, 0.0], [-4.102, -1.318, 39.924]], "species": ["N", "N", "N", "N", "N", "N", "Ta", "Ta", "N", "Ta", "N", "Ta", "Ta", "Ta", "Ta", "Ta", "Ta", "N", "N", "N", "Ta", "Ta", "N", "Ta", "Ta", "N", "N", "N", "N", "Ta", "Ga", "As", "As", "Ga", "As", "Ga", "As", "As", "In", "In", "As", "In", "Ga", "Ga", "Ga", "As", "As", "As", "As", "In", "As", "In", "As", "In", "Ga", "As", "Ga", "As", "Ga", "As", "As", "In", "As", "In", "As", "In", "Ga", "As", "Ga", "As", "Ga", "As", "As", "In", "As", "In", "As", "In", "Ga", "As", "Ga", "As", "Ga", "As", "As", "As", "As", "In", "In", "In", "Ga", "As", "Ga", "As", "Ga", "As", "As", "In", "As", "In", "As", "In", "Ta", "Ta", "N", "N", "N", "N", "Ta", "Ta", "N", "N", "N", "Ta", "Ta", "Ta", "N", "Ta", "Ta", "Ta", "Ta", "Ta", "Ta", "Ta", "Ta", "N", "N", "N", "N", "N", "N", "N", "N", "N", "N", "N", "N", "N", "N", "N", "N", "Ta", "Ta", "Ta", "Ta", "Ta", "Ta", "Ta", "Ta", "N", "N", "N", "N", "N", "N", "N", "N", "Ta", "Ta", "Ta", "Ta", "Ta", "Ta", "Ta", "Ta"], "cartesian_positions_angstrom": [[-11.15, 4.877, -16.444], [-4.939, 1.92, -16.66], [-11.215, 1.905, -16.498], [-1.864, 1.918, -16.718], [-8.009, 4.869, -16.615], [-4.949, 4.874, -16.644], [-9.519, 0.474, -16.287], [-6.498, 0.408, -16.33], [-1.825, 4.874, -16.696], [-3.359, 0.405, -16.319], [-8.005, 1.924, -16.676], [-6.496, 3.426, -16.278], [-3.354, 3.432, -16.282], [-0.355, 0.452, -16.263], [-9.537, 3.368, -16.25], [-0.344, 3.376, -16.25], [-11.465, 4.87, -14.314], [-6.371, 0.473, -14.341], [-3.56, 0.654, -14.285], [-9.709, 0.307, -14.18], [-8.139, 4.9, -14.271], [-10.835, 1.939, -14.125], [-6.371, 3.391, -14.26], [-4.671, 4.882, -14.293], [-1.806, 1.897, -14.2], [-0.198, 0.525, -14.122], [-3.537, 3.223, -14.171], [-9.689, 3.541, -14.03], [-0.187, 3.284, -14.061], [-5.171, 1.92, -13.538], [-8.212, 5.716, -11.622], [-10.38, 1.354, -11.525], [-2.126, 1.283, -11.577], [-4.234, 5.554, -11.584], [-6.139, 1.411, -11.3], [-0.013, 0.332, -10.9], [-8.292, 4.598, -9.361], [-4.137, 4.576, -9.312], [-10.334, 2.972, -9.422], [-2.138, 2.914, -9.477], [-0.021, 4.486, -9.255], [-6.214, 3.026, -9.253], [-8.328, 5.912, -7.27], [-12.466, 5.934, -7.233], [-4.126, 5.943, -7.252], [-10.389, 1.381, -7.302], [-2.066, 1.391, -7.306], [-6.235, 1.34, -7.251], [-8.308, 4.557, -5.193], [-10.385, 2.96, -5.193], [-4.154, 4.557, -5.193], [-6.231, 2.96, -5.193], [-12.462, 4.557, -5.193], [-2.077, 2.96, -5.193], [-8.308, 0.0, -3.116], [-10.385, 1.363, -3.116], [-4.154, 0.0, -3.116], [-6.231, 1.363, -3.116], [-12.462, 0.0, -3.116], [-2.077, 1.363, -3.116], [-8.308, 4.557, -1.038], [-10.385, 2.96, -1.038], [-4.154, 4.557, -1.038], [-6.231, 2.96, -1.038], [-12.462, 4.557, -1.038], [-2.077, 2.96, -1.038], [-8.308, 0.0, 1.038], [-10.385, 1.363, 1.038], [-4.154, 0.0, 1.038], [-6.231, 1.363, 1.038], [-12.462, 0.0, 1.038], [-2.077, 1.363, 1.038], [-8.308, 4.557, 3.116], [-10.385, 2.96, 3.116], [-4.154, 4.557, 3.116], [-6.231, 2.96, 3.116], [-12.462, 4.557, 3.116], [-2.077, 2.96, 3.116], [-8.308, 0.0, 5.193], [-10.385, 1.363, 5.193], [-4.154, 0.0, 5.193], [-6.231, 1.363, 5.193], [-12.462, 0.0, 5.193], [-2.077, 1.363, 5.193], [-0.032, 4.536, 7.226], [-8.268, 4.563, 7.28], [-4.167, 4.568, 7.307], [-10.364, 3.042, 7.192], [-2.127, 2.952, 7.277], [-6.208, 2.919, 7.305], [-12.463, 6.0, 9.194], [-10.383, 1.394, 9.204], [-8.327, 5.931, 9.363], [-2.105, 1.332, 9.352], [-4.149, 5.786, 9.496], [-6.21, 1.298, 9.377], [-12.364, 4.736, 11.325], [-10.4, 2.569, 11.493], [-8.53, 4.701, 11.507], [-1.932, 2.617, 11.617], [-4.082, 4.395, 11.566], [-6.385, 2.736, 11.57], [-10.653, 5.041, 13.354], [-1.237, 5.039, 13.538], [-12.178, 0.468, 14.205], [-9.236, 0.534, 14.13], [-5.917, 0.563, 14.088], [-2.655, 0.455, 14.335], [-4.5, 5.062, 14.23], [-7.689, 5.068, 14.149], [-12.19, 3.723, 14.313], [-9.288, 3.683, 14.245], [-5.924, 3.632, 14.185], [-7.292, 2.085, 14.174], [-1.311, 2.087, 14.426], [-10.539, 2.066, 14.332], [-2.633, 3.737, 14.438], [-6.006, 0.666, 16.301], [-9.015, 0.641, 16.319], [-2.767, 0.646, 16.364], [-12.197, 0.636, 16.355], [-6.018, 3.483, 16.317], [-2.777, 3.515, 16.414], [-12.206, 3.534, 16.409], [-8.992, 3.517, 16.331], [-4.376, 2.077, 16.66], [-1.251, 2.073, 16.848], [-4.396, 5.037, 16.465], [-7.469, 5.042, 16.54], [-10.631, 2.088, 16.638], [-10.594, 5.04, 16.679], [-7.529, 2.064, 16.926], [-1.258, 5.048, 16.752], [-2.854, 3.576, 18.748], [-12.124, 3.562, 18.674], [-9.034, 3.575, 18.638], [-5.951, 3.582, 18.57], [-2.862, 0.586, 18.723], [-12.119, 0.605, 18.641], [-9.034, 0.581, 18.616], [-5.951, 0.578, 18.557], [-1.212, 5.057, 18.973], [-10.602, 5.048, 18.979], [-7.454, 5.044, 19.012], [-4.47, 5.048, 19.027], [-1.213, 2.073, 19.008], [-10.597, 2.074, 18.998], [-7.465, 2.076, 19.017], [-4.445, 2.075, 18.968], [-1.286, 2.089, 21.496], [-10.65, 2.086, 21.256], [-7.49, 2.089, 21.367], [-4.331, 2.075, 21.378], [-1.293, 5.024, 21.433], [-10.65, 5.033, 21.251], [-7.491, 5.038, 21.272], [-4.331, 5.041, 21.315], [-12.229, 3.551, 20.963], [-9.061, 3.547, 20.974], [-5.923, 3.549, 21.012], [-2.799, 3.542, 20.96], [-12.211, 0.603, 21.008], [-9.041, 0.61, 21.016], [-5.941, 0.624, 21.003], [-2.784, 0.611, 20.979]]}}, {"contact_face": "(111)", "contact_strains_percent": [2.9, -4.8], "area_angstrom2": 98.4, "formula": "As52Ga24In29N72Ta61", "electron_barrier_eV": -0.25, "hole_barrier_eV": 0.77, "interface_energy_J_per_m2": 1.18, "rough_electron_barriers_at_the_semiconductors_upper_and_lower_faces_from_the_field_in_its_middle_eV": [-0.47, -0.04], "k_mesh": [4, 2, 1], "largest_force_eV_per_angstrom": 0.243, "relaxation_settled": false, "thickest_mixed_layer_angstrom": 0.0, "contact_atoms": 133, "contact_atoms_over_3.6_angstrom_from_the_semiconductors": 116, "structure_from_the_learned_potential": {"lattice_angstrom": [[0.0, 5.92, 0.0], [-16.617, 0.0, 0.0], [-2.676, -1.997, 44.212]], "species": ["N", "N", "N", "N", "N", "N", "N", "N", "N", "N", "N", "N", "Ta", "Ta", "Ta", "Ta", "Ta", "Ta", "Ta", "Ta", "Ta", "Ta", "Ta", "Ta", "N", "N", "N", "N", "N", "N", "N", "N", "N", "N", "N", "N", "In", "As", "As", "As", "As", "In", "In", "In", "In", "Ga", "Ga", "As", "Ga", "As", "Ga", "As", "As", "As", "As", "As", "As", "In", "In", "In", "In", "Ga", "Ga", "Ga", "Ga", "As", "As", "As", "As", "As", "In", "As", "In", "As", "In", "As", "In", "Ga", "As", "Ga", "As", "Ga", "As", "Ga", "As", "As", "In", "As", "In", "As", "In", "As", "In", "Ga", "As", "Ga", "As", "Ga", "As", "Ga", "As", "As", "In", "As", "In", "As", "In", "As", "In", "Ga", "As", "Ga", "As", "Ga", "As", "Ga", "As", "As", "As", "As", "As", "In", "In", "In", "In", "As", "Ga", "Ga", "Ga", "Ga", "As", "As", "As", "In", "In", "In", "As", "As", "In", "As", "As", "Ta", "N", "N", "N", "N", "N", "N", "N", "N", "N", "N", "N", "N", "Ta", "Ta", "Ta", "Ta", "Ta", "Ta", "Ta", "Ta", "Ta", "Ta", "Ta", "Ta", "N", "N", "N", "N", "N", "N", "N", "N", "N", "N", "N", "N", "Ta", "Ta", "Ta", "Ta", "Ta", "Ta", "Ta", "Ta", "Ta", "Ta", "Ta", "Ta", "N", "N", "N", "N", "N", "N", "N", "N", "N", "N", "N", "N", "Ta", "Ta", "Ta", "Ta", "Ta", "Ta", "Ta", "Ta", "Ta", "Ta", "Ta", "Ta", "N", "N", "N", "N", "N", "N", "N", "N", "N", "N", "N", "N", "Ta", "Ta", "Ta", "Ta", "Ta", "Ta", "Ta", "Ta", "Ta", "Ta", "Ta", "Ta"], "cartesian_positions_angstrom": [[-15.28, 1.709, -19.324], [-12.347, 6.126, -19.493], [-12.392, 3.164, -19.51], [-15.288, 4.63, -19.329], [-4.241, 1.68, -19.317], [-1.308, 6.134, -19.474], [-1.261, 3.163, -19.462], [-4.237, 4.652, -19.295], [-6.844, 3.169, -19.5], [-9.819, 4.557, -19.371], [-9.812, 1.778, -19.36], [-6.858, 6.116, -19.457], [-11.839, 1.677, -17.999], [-11.838, 4.663, -17.984], [-14.664, 6.133, -17.949], [-9.144, 3.166, -17.814], [-14.673, 3.172, -17.896], [-6.334, 4.654, -17.966], [-3.634, 3.166, -17.898], [-3.61, 6.13, -17.888], [-0.819, 1.691, -17.936], [-6.356, 1.678, -17.961], [-0.81, 4.655, -17.941], [-8.888, 6.124, -18.267], [-16.341, 6.135, -17.037], [-13.525, 4.65, -17.075], [-5.289, 6.131, -17.001], [-13.519, 1.69, -17.068], [-2.484, 4.639, -17.038], [-16.353, 3.17, -17.005], [-5.307, 3.162, -16.992], [-8.031, 4.619, -17.07], [-10.846, 3.166, -16.976], [-2.488, 1.693, -17.011], [-8.044, 1.711, -17.04], [-10.715, 6.124, -17.097], [-10.408, 0.45, -14.933], [-4.124, 4.812, -13.752], [-0.01, 4.797, -13.73], [-12.272, 4.616, -13.563], [-8.487, 4.635, -13.585], [-10.368, 2.823, -13.382], [-14.549, 3.396, -13.171], [-6.208, 3.411, -13.185], [-2.076, 3.364, -13.099], [-4.173, 5.922, -11.53], [-16.579, 5.915, -11.516], [-14.462, 1.351, -11.522], [-12.375, 5.847, -11.413], [-6.291, 1.359, -11.539], [-8.379, 5.848, -11.421], [-2.069, 1.354, -11.462], [-10.375, 1.329, -11.258], [-16.603, 4.582, -9.388], [-4.16, 4.585, -9.4], [-12.49, 4.547, -9.311], [-8.267, 4.549, -9.317], [-14.553, 2.926, -9.376], [-6.207, 2.923, -9.384], [-2.076, 2.976, -9.357], [-10.379, 3.004, -9.257], [-16.618, 5.909, -7.284], [-4.147, 5.906, -7.288], [-12.473, 5.926, -7.258], [-8.288, 5.926, -7.26], [-2.075, 1.366, -7.285], [-6.211, 1.365, -7.281], [-14.55, 1.363, -7.278], [-10.38, 1.347, -7.238], [-12.462, 4.557, -5.193], [-14.54, 2.96, -5.193], [-8.308, 4.557, -5.193], [-10.385, 2.96, -5.193], [-4.154, 4.557, -5.193], [-6.231, 2.96, -5.193], [-16.617, 4.557, -5.193], [-2.077, 2.96, -5.193], [-12.462, 0.0, -3.116], [-14.54, 1.363, -3.116], [-8.308, 0.0, -3.116], [-10.385, 1.363, -3.116], [-4.154, 0.0, -3.116], [-6.231, 1.363, -3.116], [-16.617, 0.0, -3.116], [-2.077, 1.363, -3.116], [-12.462, 4.557, -1.038], [-14.54, 2.96, -1.038], [-8.308, 4.557, -1.038], [-10.385, 2.96, -1.038], [-4.154, 4.557, -1.038], [-6.231, 2.96, -1.038], [-16.617, 4.557, -1.038], [-2.077, 2.96, -1.038], [-12.462, 0.0, 1.038], [-14.54, 1.363, 1.038], [-8.308, 0.0, 1.038], [-10.385, 1.363, 1.038], [-4.154, 0.0, 1.038], [-6.231, 1.363, 1.038], [-16.617, 0.0, 1.038], [-2.077, 1.363, 1.038], [-12.462, 4.557, 3.116], [-14.54, 2.96, 3.116], [-8.308, 4.557, 3.116], [-10.385, 2.96, 3.116], [-4.154, 4.557, 3.116], [-6.231, 2.96, 3.116], [-16.617, 4.557, 3.116], [-2.077, 2.96, 3.116], [-12.462, 0.0, 5.193], [-14.54, 1.363, 5.193], [-8.308, 0.0, 5.193], [-10.385, 1.363, 5.193], [-4.154, 0.0, 5.193], [-6.231, 1.363, 5.193], [-16.617, 0.0, 5.193], [-2.077, 1.363, 5.193], [-8.355, 4.524, 7.214], [-4.101, 4.541, 7.238], [-12.452, 4.578, 7.284], [-0.033, 4.59, 7.304], [-6.221, 3.024, 7.217], [-14.557, 2.991, 7.262], [-10.41, 2.901, 7.31], [-2.065, 2.892, 7.333], [-6.222, 1.334, 9.182], [-8.188, 5.844, 9.279], [-4.27, 5.821, 9.346], [-12.425, 5.933, 9.392], [-0.069, 5.942, 9.428], [-14.553, 1.354, 9.359], [-10.293, 1.346, 9.467], [-2.186, 1.379, 9.526], [-14.552, 3.38, 10.977], [-10.331, 3.434, 11.102], [-2.17, 3.475, 11.214], [-7.949, 4.494, 11.363], [-4.549, 4.556, 11.482], [-6.239, 2.356, 11.587], [-12.464, 4.803, 11.582], [0.009, 4.832, 11.64], [-6.412, 5.58, 13.414], [-8.228, 5.633, 14.384], [-5.583, 1.145, 14.487], [-5.59, 4.128, 14.507], [-8.341, 2.66, 14.668], [-11.117, 1.17, 14.656], [-11.116, 4.146, 14.676], [-13.934, 2.65, 14.685], [-13.92, 5.619, 14.685], [-2.916, 2.635, 14.779], [-0.178, 1.17, 14.784], [-0.182, 4.115, 14.808], [-2.914, 5.601, 14.828], [-9.9, 5.618, 15.413], [-10.012, 2.658, 15.576], [-12.804, 4.137, 15.571], [-12.791, 1.167, 15.576], [-1.959, 4.112, 15.628], [-1.947, 1.156, 15.635], [-15.625, 5.604, 15.535], [-4.835, 2.633, 15.687], [-15.621, 2.643, 15.574], [-7.351, 1.186, 15.698], [-7.361, 4.133, 15.722], [-4.765, 5.606, 15.904], [-9.334, 1.123, 16.912], [-9.33, 4.184, 16.94], [-12.345, 5.604, 17.114], [-12.38, 2.658, 17.092], [-3.775, 4.084, 17.046], [-3.76, 1.199, 17.073], [-15.013, 4.139, 16.981], [-15.025, 1.15, 16.991], [-1.251, 5.601, 17.19], [-1.238, 2.647, 17.198], [-6.712, 2.643, 17.189], [-6.763, 5.63, 17.186], [-8.684, 2.626, 18.372], [-8.678, 5.636, 18.392], [-11.174, 4.087, 18.268], [-14.252, 2.655, 18.375], [-11.186, 1.209, 18.251], [-14.231, 5.596, 18.388], [-0.128, 4.136, 18.357], [-3.096, 2.668, 18.461], [-0.134, 1.153, 18.354], [-3.112, 5.583, 18.45], [-5.642, 4.156, 18.283], [-5.624, 1.143, 18.305], [-7.506, 1.175, 19.568], [-7.538, 4.128, 19.514], [-10.534, 2.639, 19.779], [-13.052, 1.183, 19.454], [-10.593, 5.619, 19.704], [-13.034, 4.112, 19.498], [-16.123, 2.633, 19.783], [-1.996, 1.152, 19.564], [-16.102, 5.621, 19.804], [-1.961, 4.139, 19.612], [-5.038, 2.666, 19.751], [-5.02, 5.596, 19.799], [-9.422, 4.17, 20.835], [-9.41, 1.126, 20.846], [-12.438, 5.638, 20.959], [-14.954, 4.113, 20.816], [-12.416, 2.618, 20.985], [-14.928, 1.18, 20.839], [-1.329, 5.64, 21.06], [-3.854, 4.11, 20.883], [-1.346, 2.613, 21.047], [-3.875, 1.187, 20.865], [-6.881, 5.576, 21.029], [-6.885, 2.686, 21.023], [-8.791, 2.652, 22.306], [-8.761, 5.603, 22.368], [-11.298, 4.144, 22.044], [-14.297, 2.671, 22.328], [-11.254, 1.152, 22.115], [-14.311, 5.586, 22.309], [-0.19, 4.118, 22.061], [-3.233, 2.642, 22.385], [-0.138, 1.175, 22.133], [-3.243, 5.618, 22.355], [-5.706, 4.125, 22.139], [-5.748, 1.177, 22.066], [-10.641, 5.562, 23.57], [-10.65, 2.692, 23.547], [-13.171, 1.158, 23.421], [-16.172, 5.565, 23.544], [-13.143, 4.14, 23.454], [-16.168, 2.688, 23.55], [-2.055, 1.162, 23.481], [-5.112, 5.647, 23.562], [-2.065, 4.138, 23.482], [-5.109, 2.611, 23.574], [-7.616, 1.188, 23.479], [-7.603, 4.105, 23.476]]}, "structure_relaxed_in_r2scan": {"lattice_angstrom": [[0.0, 5.92, 0.0], [-16.617, 0.0, 0.0], [-2.55, -1.828, 43.946]], "species": ["N", "N", "N", "N", "N", "N", "N", "N", "N", "N", "N", "N", "Ta", "Ta", "Ta", "Ta", "Ta", "Ta", "Ta", "Ta", "Ta", "Ta", "Ta", "Ta", "N", "N", "N", "N", "N", "N", "N", "N", "N", "N", "N", "N", "In", "As", "As", "As", "As", "In", "In", "In", "In", "Ga", "Ga", "As", "Ga", "As", "Ga", "As", "As", "As", "As", "As", "As", "In", "In", "In", "In", "Ga", "Ga", "Ga", "Ga", "As", "As", "As", "As", "As", "In", "As", "In", "As", "In", "As", "In", "Ga", "As", "Ga", "As", "Ga", "As", "Ga", "As", "As", "In", "As", "In", "As", "In", "As", "In", "Ga", "As", "Ga", "As", "Ga", "As", "Ga", "As", "As", "In", "As", "In", "As", "In", "As", "In", "Ga", "As", "Ga", "As", "Ga", "As", "Ga", "As", "As", "As", "As", "As", "In", "In", "In", "In", "As", "Ga", "Ga", "Ga", "Ga", "As", "As", "As", "In", "In", "In", "As", "As", "In", "As", "As", "Ta", "N", "N", "N", "N", "N", "N", "N", "N", "N", "N", "N", "N", "Ta", "Ta", "Ta", "Ta", "Ta", "Ta", "Ta", "Ta", "Ta", "Ta", "Ta", "Ta", "N", "N", "N", "N", "N", "N", "N", "N", "N", "N", "N", "N", "Ta", "Ta", "Ta", "Ta", "Ta", "Ta", "Ta", "Ta", "Ta", "Ta", "Ta", "Ta", "N", "N", "N", "N", "N", "N", "N", "N", "N", "N", "N", "N", "Ta", "Ta", "Ta", "Ta", "Ta", "Ta", "Ta", "Ta", "Ta", "Ta", "Ta", "Ta", "N", "N", "N", "N", "N", "N", "N", "N", "N", "N", "N", "N", "Ta", "Ta", "Ta", "Ta", "Ta", "Ta", "Ta", "Ta", "Ta", "Ta", "Ta", "Ta"], "cartesian_positions_angstrom": [[-15.705, 1.444, -19.164], [-12.753, 5.891, -19.317], [-12.78, 2.943, -19.312], [-15.708, 4.431, -19.16], [-4.502, 1.45, -19.144], [-1.618, 5.902, -19.332], [-1.615, 2.932, -19.335], [-4.532, 4.419, -19.128], [-7.065, 2.928, -19.315], [-10.288, 4.378, -19.196], [-10.277, 1.494, -19.203], [-7.146, 5.908, -19.275], [-12.141, 1.454, -17.859], [-12.119, 4.428, -17.803], [-14.942, 5.895, -17.849], [-9.434, 2.934, -17.869], [-14.914, 2.942, -17.909], [-6.66, 4.426, -17.835], [-3.919, 2.939, -17.776], [-3.903, 5.896, -17.762], [-1.071, 1.46, -17.816], [-6.688, 1.45, -17.786], [-1.061, 4.416, -17.848], [-9.233, 5.891, -18.157], [-16.644, 5.899, -16.932], [-13.828, 4.42, -16.955], [-5.574, 5.904, -16.875], [-13.824, 1.455, -16.959], [-2.734, 4.41, -16.945], [-16.624, 2.934, -16.949], [-5.574, 2.931, -16.855], [-8.327, 4.361, -16.951], [-11.136, 2.927, -16.902], [-2.743, 1.461, -16.924], [-8.358, 1.487, -16.903], [-11.057, 5.91, -16.947], [-10.398, 0.468, -14.871], [-4.124, 4.826, -13.721], [0.002, 4.816, -13.713], [-12.315, 4.636, -13.55], [-8.457, 4.638, -13.597], [-10.382, 2.868, -13.353], [-14.568, 3.363, -13.171], [-6.185, 3.365, -13.246], [-2.066, 3.368, -13.139], [-4.175, 5.912, -11.51], [-16.59, 5.907, -11.501], [-14.482, 1.349, -11.493], [-12.384, 5.85, -11.404], [-6.277, 1.365, -11.527], [-8.368, 5.849, -11.436], [-2.072, 1.359, -11.483], [-10.376, 1.333, -11.235], [-16.608, 4.583, -9.372], [-4.16, 4.585, -9.38], [-12.486, 4.549, -9.298], [-8.272, 4.556, -9.316], [-14.55, 2.94, -9.372], [-6.215, 2.939, -9.39], [-2.075, 2.974, -9.382], [-10.376, 3.003, -9.25], [-16.622, 5.914, -7.282], [-4.149, 5.913, -7.285], [-12.475, 5.928, -7.258], [-8.286, 5.926, -7.264], [-2.077, 1.373, -7.288], [-6.214, 1.371, -7.282], [-14.552, 1.366, -7.273], [-10.38, 1.345, -7.231], [-12.462, 4.557, -5.193], [-14.54, 2.96, -5.193], [-8.308, 4.557, -5.193], [-10.385, 2.96, -5.193], [-4.154, 4.557, -5.193], [-6.231, 2.96, -5.193], [-16.617, 4.557, -5.193], [-2.077, 2.96, -5.193], [-12.462, 0.0, -3.116], [-14.54, 1.363, -3.116], [-8.308, 0.0, -3.116], [-10.385, 1.363, -3.116], [-4.154, 0.0, -3.116], [-6.231, 1.363, -3.116], [-16.617, 0.0, -3.116], [-2.077, 1.363, -3.116], [-12.462, 4.557, -1.038], [-14.54, 2.96, -1.038], [-8.308, 4.557, -1.038], [-10.385, 2.96, -1.038], [-4.154, 4.557, -1.038], [-6.231, 2.96, -1.038], [-16.617, 4.557, -1.038], [-2.077, 2.96, -1.038], [-12.462, 0.0, 1.038], [-14.54, 1.363, 1.038], [-8.308, 0.0, 1.038], [-10.385, 1.363, 1.038], [-4.154, 0.0, 1.038], [-6.231, 1.363, 1.038], [-16.617, 0.0, 1.038], [-2.077, 1.363, 1.038], [-12.462, 4.557, 3.116], [-14.54, 2.96, 3.116], [-8.308, 4.557, 3.116], [-10.385, 2.96, 3.116], [-4.154, 4.557, 3.116], [-6.231, 2.96, 3.116], [-16.617, 4.557, 3.116], [-2.077, 2.96, 3.116], [-12.462, 0.0, 5.193], [-14.54, 1.363, 5.193], [-8.308, 0.0, 5.193], [-10.385, 1.363, 5.193], [-4.154, 0.0, 5.193], [-6.231, 1.363, 5.193], [-16.617, 0.0, 5.193], [-2.077, 1.363, 5.193], [-8.343, 4.531, 7.219], [-4.103, 4.544, 7.249], [-12.472, 4.576, 7.28], [-0.009, 4.59, 7.295], [-6.215, 3.013, 7.219], [-14.555, 2.955, 7.3], [-10.428, 2.928, 7.293], [-2.039, 2.919, 7.311], [-6.201, 1.263, 9.2], [-8.29, 5.894, 9.25], [-4.13, 5.86, 9.332], [-12.469, 5.882, 9.403], [-0.017, 5.881, 9.441], [-14.548, 1.363, 9.428], [-10.367, 1.36, 9.438], [-2.101, 1.395, 9.49], [-14.546, 3.338, 11.139], [-10.458, 3.337, 11.172], [-2.076, 3.342, 11.306], [-8.173, 4.63, 11.345], [-4.284, 4.772, 11.54], [-6.136, 3.017, 11.062], [-12.484, 4.836, 11.624], [0.011, 4.827, 11.662], [-6.498, 5.493, 13.375], [-8.288, 5.553, 14.287], [-5.616, 1.118, 14.233], [-5.618, 4.04, 14.361], [-8.393, 2.591, 14.555], [-11.191, 1.087, 14.596], [-11.188, 4.089, 14.603], [-13.96, 2.59, 14.559], [-13.964, 5.544, 14.588], [-2.925, 2.587, 14.576], [-0.189, 1.111, 14.628], [-0.202, 4.06, 14.649], [-2.943, 5.543, 14.644], [-9.915, 5.55, 15.308], [-10.063, 2.582, 15.514], [-12.864, 4.069, 15.498], [-12.868, 1.103, 15.488], [-1.935, 4.056, 15.473], [-1.93, 1.111, 15.446], [-15.661, 5.551, 15.484], [-4.802, 2.546, 15.5], [-15.659, 2.585, 15.476], [-7.344, 1.136, 15.586], [-7.373, 4.044, 15.608], [-4.711, 5.568, 15.666], [-9.36, 1.058, 16.765], [-9.386, 4.109, 16.772], [-12.388, 5.55, 16.988], [-12.355, 2.589, 16.959], [-3.806, 4.036, 16.838], [-3.757, 1.14, 16.848], [-14.943, 4.062, 16.8], [-14.94, 1.112, 16.803], [-1.307, 5.547, 17.012], [-1.302, 2.589, 17.006], [-6.882, 2.587, 17.107], [-6.826, 5.549, 17.01], [-8.792, 2.583, 18.237], [-8.823, 5.542, 18.243], [-11.216, 4.073, 18.197], [-14.325, 2.589, 18.233], [-11.22, 1.122, 18.194], [-14.321, 5.546, 18.227], [-0.114, 4.071, 18.208], [-3.23, 2.589, 18.254], [-0.122, 1.107, 18.21], [-3.194, 5.549, 18.231], [-5.661, 4.061, 18.181], [-5.663, 1.11, 18.161], [-7.638, 1.106, 19.362], [-7.65, 4.069, 19.365], [-10.713, 2.59, 19.721], [-13.11, 1.11, 19.309], [-10.705, 5.556, 19.706], [-13.108, 4.066, 19.314], [-16.228, 2.586, 19.672], [-2.049, 1.107, 19.348], [-16.244, 5.552, 19.683], [-2.066, 4.069, 19.372], [-5.187, 2.587, 19.644], [-5.23, 5.546, 19.659], [-9.518, 4.068, 20.797], [-9.513, 1.115, 20.785], [-12.628, 5.548, 20.835], [-15.06, 4.068, 20.741], [-12.623, 2.584, 20.83], [-15.062, 1.108, 20.749], [-1.53, 5.558, 20.877], [-4.004, 4.074, 20.711], [-1.522, 2.584, 20.874], [-4.002, 1.092, 20.718], [-7.092, 5.556, 20.863], [-7.085, 2.587, 20.868], [-8.991, 2.596, 22.306], [-8.981, 5.543, 22.294], [-11.472, 4.072, 22.011], [-14.523, 2.596, 22.25], [-11.487, 1.106, 22.026], [-14.524, 5.543, 22.249], [-0.318, 4.064, 21.912], [-3.4, 2.585, 22.211], [-0.306, 1.114, 21.915], [-3.4, 5.547, 22.226], [-5.881, 4.067, 21.899], [-5.873, 1.114, 21.888], [-10.854, 5.546, 23.512], [-10.852, 2.593, 23.511], [-13.351, 1.112, 23.331], [-16.466, 5.549, 23.393], [-13.361, 4.067, 23.361], [-16.458, 2.586, 23.403], [-2.255, 1.112, 23.377], [-5.32, 5.556, 23.361], [-2.243, 4.062, 23.378], [-5.341, 2.588, 23.384], [-7.758, 1.106, 23.393], [-7.732, 4.059, 23.381]]}}, {"contact_face": "(111)", "contact_strains_percent": [7.0, -0.1], "area_angstrom2": 98.4, "formula": "As52Ga24In28N66Ta55", "electron_barrier_eV": 0.52, "hole_barrier_eV": 0.0, "interface_energy_J_per_m2": 0.75, "k_mesh": [4, 2, 1], "largest_force_eV_per_angstrom": 0.105, "relaxation_settled": true, "thickest_mixed_layer_angstrom": 0.0, "contact_atoms": 121, "contact_atoms_over_3.6_angstrom_from_the_semiconductors": 115, "structure_from_the_learned_potential": {"lattice_angstrom": [[8.308, 0.0, 0.0], [0.0, 11.84, 0.0], [-1.135, -4.398, 44.029]], "species": ["N", "N", "N", "N", "N", "N", "N", "N", "N", "N", "N", "Ta", "Ta", "Ta", "Ta", "Ta", "Ta", "Ta", "Ta", "Ta", "Ta", "Ta", "N", "N", "N", "N", "N", "N", "N", "N", "N", "N", "N", "As", "As", "As", "As", "In", "In", "In", "In", "Ga", "Ga", "Ga", "Ga", "As", "As", "As", "As", "As", "As", "As", "As", "In", "In", "In", "In", "Ga", "Ga", "Ga", "Ga", "As", "As", "As", "As", "As", "In", "As", "In", "As", "In", "As", "In", "Ga", "As", "Ga", "As", "Ga", "As", "Ga", "As", "As", "In", "As", "In", "As", "In", "As", "In", "Ga", "As", "Ga", "As", "Ga", "As", "Ga", "As", "As", "In", "As", "In", "As", "In", "As", "In", "Ga", "As", "Ga", "As", "Ga", "As", "Ga", "As", "As", "As", "As", "As", "In", "In", "In", "In", "Ga", "Ga", "Ga", "Ga", "As", "As", "As", "As", "In", "In", "In", "In", "As", "As", "As", "As", "N", "N", "N", "N", "N", "N", "N", "N", "N", "N", "N", "Ta", "Ta", "Ta", "Ta", "Ta", "Ta", "Ta", "Ta", "Ta", "Ta", "Ta", "N", "N", "N", "N", "N", "N", "N", "N", "N", "N", "N", "Ta", "Ta", "Ta", "Ta", "Ta", "Ta", "Ta", "Ta", "Ta", "Ta", "Ta", "N", "N", "N", "N", "N", "N", "N", "N", "N", "N", "N", "Ta", "Ta", "Ta", "Ta", "Ta", "Ta", "Ta", "Ta", "Ta", "Ta", "Ta", "N", "N", "N", "N", "N", "N", "N", "N", "N", "N", "N", "Ta", "Ta", "Ta", "Ta", "Ta", "Ta", "Ta", "Ta", "Ta", "Ta", "Ta"], "cartesian_positions_angstrom": [[8.135, 7.96, -19.474], [2.874, 9.112, -19.422], [6.044, 10.414, -19.281], [5.145, 7.119, -19.374], [4.366, 3.763, -19.457], [0.647, 11.336, -19.423], [1.523, 2.746, -19.268], [7.493, 4.973, -19.295], [6.673, 1.549, -19.415], [2.067, 5.87, -19.469], [3.677, 0.698, -19.31], [6.744, 8.836, -18.015], [3.731, 7.799, -17.941], [2.229, 1.338, -17.842], [5.249, 2.392, -17.961], [1.497, 9.953, -17.948], [2.937, 4.499, -17.967], [7.506, 0.204, -17.92], [8.243, 3.467, -17.972], [5.984, 5.626, -17.936], [0.666, 6.651, -17.934], [4.513, 11.015, -17.919], [7.902, 10.123, -17.179], [1.081, 4.787, -17.131], [4.044, 5.86, -17.206], [4.853, 9.102, -17.119], [2.593, 11.25, -17.098], [6.333, 3.71, -17.118], [3.37, 2.663, -17.072], [5.636, 0.506, -17.108], [0.316, 1.536, -17.103], [7.11, 6.939, -17.119], [1.804, 7.994, -17.183], [4.164, 10.679, -13.712], [4.156, 4.768, -13.696], [0.012, 10.706, -13.7], [8.307, 4.77, -13.694], [6.246, 9.288, -13.079], [2.08, 9.284, -13.082], [6.23, 3.369, -13.062], [2.075, 3.368, -13.075], [4.161, 5.896, -11.498], [4.164, 11.811, -11.505], [8.313, 5.895, -11.492], [0.015, 11.813, -11.488], [6.24, 7.271, -11.442], [2.083, 7.269, -11.444], [6.243, 1.341, -11.44], [2.088, 1.347, -11.443], [4.16, 4.575, -9.364], [4.158, 10.492, -9.367], [0.003, 4.569, -9.362], [0.004, 10.491, -9.359], [6.234, 8.88, -9.336], [2.081, 8.879, -9.337], [6.232, 2.957, -9.336], [2.083, 2.959, -9.338], [4.156, 11.831, -7.282], [0.003, 5.91, -7.28], [4.157, 5.912, -7.279], [0.003, 11.833, -7.279], [6.236, 7.278, -7.267], [2.081, 1.36, -7.268], [2.08, 7.279, -7.267], [6.234, 1.358, -7.266], [0.0, 10.478, -5.193], [6.231, 8.88, -5.193], [0.0, 4.557, -5.193], [6.231, 2.96, -5.193], [4.154, 10.478, -5.193], [2.077, 8.88, -5.193], [4.154, 4.557, -5.193], [2.077, 2.96, -5.193], [0.0, 0.0, -3.116], [6.231, 7.283, -3.116], [0.0, 5.92, -3.116], [6.231, 1.363, -3.116], [4.154, 0.0, -3.116], [2.077, 7.283, -3.116], [4.154, 5.92, -3.116], [2.077, 1.363, -3.116], [0.0, 10.478, -1.038], [6.231, 8.88, -1.038], [0.0, 4.557, -1.038], [6.231, 2.96, -1.038], [4.154, 10.478, -1.038], [2.077, 8.88, -1.038], [4.154, 4.557, -1.038], [2.077, 2.96, -1.038], [0.0, 0.0, 1.038], [6.231, 7.283, 1.038], [0.0, 5.92, 1.038], [6.231, 1.363, 1.038], [4.154, 0.0, 1.038], [2.077, 7.283, 1.038], [4.154, 5.92, 1.038], [2.077, 1.363, 1.038], [0.0, 10.478, 3.116], [6.231, 8.88, 3.116], [0.0, 4.557, 3.116], [6.231, 2.96, 3.116], [4.154, 10.478, 3.116], [2.077, 8.88, 3.116], [4.154, 4.557, 3.116], [2.077, 2.96, 3.116], [0.0, 0.0, 5.193], [6.231, 7.283, 5.193], [0.0, 5.92, 5.193], [6.231, 1.363, 5.193], [4.154, 0.0, 5.193], [2.077, 7.283, 5.193], [4.154, 5.92, 5.193], [2.077, 1.363, 5.193], [8.304, 4.57, 7.268], [8.304, 10.502, 7.285], [4.15, 4.58, 7.284], [4.15, 10.504, 7.283], [6.224, 8.889, 7.254], [2.075, 8.89, 7.256], [6.222, 2.961, 7.262], [2.076, 2.961, 7.26], [-0.006, 5.899, 9.384], [4.143, 5.901, 9.421], [8.295, 11.823, 9.42], [4.146, 11.82, 9.426], [6.225, 7.266, 9.349], [2.067, 7.275, 9.357], [6.222, 1.357, 9.376], [2.069, 1.348, 9.367], [6.214, 9.282, 10.975], [6.227, 3.39, 10.993], [2.064, 3.38, 10.977], [2.047, 9.294, 10.986], [-0.002, 4.802, 11.593], [8.279, 10.691, 11.625], [4.137, 10.671, 11.623], [4.14, 4.774, 11.632], [2.056, 2.501, 15.004], [7.413, 1.48, 15.066], [0.56, 7.911, 15.06], [5.812, 6.879, 15.089], [3.61, 9.017, 15.148], [6.609, 10.061, 15.045], [2.822, 5.753, 15.05], [5.129, 3.653, 15.084], [4.353, 0.402, 15.086], [1.382, 11.152, 15.136], [8.115, 4.674, 15.105], [4.747, 10.363, 15.874], [3.2, 3.836, 15.759], [7.741, 11.382, 15.833], [1.678, 9.205, 15.894], [0.197, 2.801, 15.902], [6.972, 8.161, 15.913], [3.921, 7.059, 15.884], [6.239, 4.98, 15.914], [0.924, 6.016, 15.942], [2.48, 0.656, 15.914], [5.5, 1.708, 15.929], [5.618, 9.062, 17.415], [0.284, 9.937, 17.324], [2.554, 7.89, 17.379], [1.764, 4.426, 17.252], [3.375, 11.147, 17.422], [7.087, 3.578, 17.392], [3.926, 2.446, 17.235], [6.267, 0.2, 17.223], [1.071, 1.433, 17.418], [4.77, 5.737, 17.388], [7.65, 6.613, 17.25], [2.346, 2.878, 18.633], [7.426, 1.664, 18.5], [4.65, 0.827, 18.553], [2.854, 5.97, 18.463], [8.375, 5.051, 18.563], [5.182, 3.809, 18.486], [3.81, 9.333, 18.649], [0.61, 8.019, 18.475], [6.091, 7.198, 18.591], [1.499, 11.388, 18.584], [6.936, 10.547, 18.562], [2.778, 0.972, 19.745], [8.201, 0.159, 19.894], [5.065, 10.823, 19.739], [3.616, 4.433, 19.862], [0.416, 3.144, 19.651], [5.877, 2.336, 19.882], [4.205, 7.368, 19.694], [1.339, 6.566, 19.882], [6.464, 5.255, 19.687], [1.879, 9.494, 19.645], [7.324, 8.745, 19.797], [1.685, 4.655, 20.904], [7.178, 3.703, 21.094], [3.984, 2.464, 20.986], [2.612, 8.02, 21.057], [7.729, 6.805, 20.868], [4.884, 5.82, 21.117], [3.182, 10.975, 20.913], [0.331, 10.117, 21.051], [5.433, 8.942, 20.898], [1.133, 1.644, 21.078], [6.292, 0.427, 20.902], [2.409, 3.167, 22.316], [7.521, 1.777, 22.224], [4.456, 0.569, 22.108], [2.958, 6.105, 22.094], [8.395, 5.252, 22.309], [5.29, 3.896, 22.203], [3.889, 9.466, 22.36], [0.7, 8.173, 22.148], [6.154, 7.392, 22.294], [1.54, 11.648, 22.245], [6.71, 10.408, 22.066], [1.415, 6.619, 23.524], [6.502, 5.458, 23.398], [3.67, 4.608, 23.495], [1.96, 9.755, 23.358], [7.414, 8.866, 23.468], [4.24, 7.548, 23.417], [2.814, 1.26, 23.374], [7.978, -0.054, 23.432], [5.182, 10.915, 23.524], [0.495, 3.274, 23.329], [5.66, 2.092, 23.405]]}, "structure_relaxed_in_r2scan": {"lattice_angstrom": [[8.308, 0.0, 0.0], [0.0, 11.84, 0.0], [-1.135, -4.264, 43.632]], "species": ["N", "N", "N", "N", "N", "N", "N", "N", "N", "N", "N", "Ta", "Ta", "Ta", "Ta", "Ta", "Ta", "Ta", "Ta", "Ta", "Ta", "Ta", "N", "N", "N", "N", "N", "N", "N", "N", "N", "N", "N", "As", "As", "As", "As", "In", "In", "In", "In", "Ga", "Ga", "Ga", "Ga", "As", "As", "As", "As", "As", "As", "As", "As", "In", "In", "In", "In", "Ga", "Ga", "Ga", "Ga", "As", "As", "As", "As", "As", "In", "As", "In", "As", "In", "As", "In", "Ga", "As", "Ga", "As", "Ga", "As", "Ga", "As", "As", "In", "As", "In", "As", "In", "As", "In", "Ga", "As", "Ga", "As", "Ga", "As", "Ga", "As", "As", "In", "As", "In", "As", "In", "As", "In", "Ga", "As", "Ga", "As", "Ga", "As", "Ga", "As", "As", "As", "As", "As", "In", "In", "In", "In", "Ga", "Ga", "Ga", "Ga", "As", "As", "As", "As", "In", "In", "In", "In", "As", "As", "As", "As", "N", "N", "N", "N", "N", "N", "N", "N", "N", "N", "N", "Ta", "Ta", "Ta", "Ta", "Ta", "Ta", "Ta", "Ta", "Ta", "Ta", "Ta", "N", "N", "N", "N", "N", "N", "N", "N", "N", "N", "N", "Ta", "Ta", "Ta", "Ta", "Ta", "Ta", "Ta", "Ta", "Ta", "Ta", "Ta", "N", "N", "N", "N", "N", "N", "N", "N", "N", "N", "N", "Ta", "Ta", "Ta", "Ta", "Ta", "Ta", "Ta", "Ta", "Ta", "Ta", "Ta", "N", "N", "N", "N", "N", "N", "N", "N", "N", "N", "N", "Ta", "Ta", "Ta", "Ta", "Ta", "Ta", "Ta", "Ta", "Ta", "Ta", "Ta"], "cartesian_positions_angstrom": [[8.064, 7.902, -19.274], [2.818, 9.044, -19.273], [6.062, 10.088, -19.159], [5.084, 6.922, -19.262], [4.385, 3.683, -19.284], [0.608, 11.17, -19.267], [1.582, 2.586, -19.111], [7.353, 4.984, -19.172], [6.705, 1.446, -19.233], [2.019, 5.761, -19.323], [3.664, 0.669, -19.075], [6.73, 8.689, -17.735], [3.649, 7.644, -17.852], [2.22, 1.211, -17.607], [5.249, 2.211, -17.831], [1.477, 9.799, -17.814], [2.829, 4.312, -17.779], [7.481, 0.1, -17.758], [8.058, 3.184, -18.044], [5.914, 5.415, -17.702], [0.595, 6.425, -17.772], [4.474, 10.86, -17.866], [7.885, 9.991, -16.993], [1.006, 4.619, -17.058], [3.959, 5.711, -17.097], [4.809, 8.899, -17.017], [2.557, 11.096, -16.962], [6.218, 3.609, -16.917], [3.356, 2.564, -16.874], [5.607, 0.312, -16.974], [0.33, 1.356, -16.932], [7.037, 6.782, -16.949], [1.722, 7.807, -17.071], [4.156, 10.683, -13.69], [4.16, 4.779, -13.66], [0.002, 10.689, -13.682], [8.315, 4.781, -13.672], [6.232, 9.278, -13.082], [2.078, 9.273, -13.091], [6.24, 3.359, -13.097], [2.081, 3.362, -13.083], [4.156, 5.891, -11.463], [4.159, 11.806, -11.491], [8.31, 5.887, -11.469], [0.005, 11.804, -11.481], [6.234, 7.271, -11.441], [2.078, 7.271, -11.442], [6.237, 1.348, -11.45], [2.081, 1.348, -11.444], [4.156, 4.566, -9.344], [4.156, 10.498, -9.357], [0.002, 4.564, -9.347], [0.003, 10.498, -9.351], [6.233, 8.887, -9.343], [2.079, 8.886, -9.344], [6.232, 2.956, -9.346], [2.08, 2.957, -9.341], [4.156, 11.834, -7.273], [0.001, 5.917, -7.273], [4.156, 5.917, -7.271], [0.001, 11.836, -7.271], [6.232, 7.284, -7.271], [2.079, 1.357, -7.269], [2.078, 7.283, -7.272], [6.232, 1.358, -7.27], [0.0, 10.478, -5.193], [6.231, 8.88, -5.193], [0.0, 4.557, -5.193], [6.231, 2.96, -5.193], [4.154, 10.478, -5.193], [2.077, 8.88, -5.193], [4.154, 4.557, -5.193], [2.077, 2.96, -5.193], [0.0, 0.0, -3.116], [6.231, 7.283, -3.116], [0.0, 5.92, -3.116], [6.231, 1.363, -3.116], [4.154, 0.0, -3.116], [2.077, 7.283, -3.116], [4.154, 5.92, -3.116], [2.077, 1.363, -3.116], [0.0, 10.478, -1.038], [6.231, 8.88, -1.038], [0.0, 4.557, -1.038], [6.231, 2.96, -1.038], [4.154, 10.478, -1.038], [2.077, 8.88, -1.038], [4.154, 4.557, -1.038], [2.077, 2.96, -1.038], [0.0, 0.0, 1.038], [6.231, 7.283, 1.038], [0.0, 5.92, 1.038], [6.231, 1.363, 1.038], [4.154, 0.0, 1.038], [2.077, 7.283, 1.038], [4.154, 5.92, 1.038], [2.077, 1.363, 1.038], [0.0, 10.478, 3.116], [6.231, 8.88, 3.116], [0.0, 4.557, 3.116], [6.231, 2.96, 3.116], [4.154, 10.478, 3.116], [2.077, 8.88, 3.116], [4.154, 4.557, 3.116], [2.077, 2.96, 3.116], [0.0, 0.0, 5.193], [6.231, 7.283, 5.193], [0.0, 5.92, 5.193], [6.231, 1.363, 5.193], [4.154, 0.0, 5.193], [2.077, 7.283, 5.193], [4.154, 5.92, 5.193], [2.077, 1.363, 5.193], [8.307, 4.564, 7.264], [8.309, 10.493, 7.276], [4.152, 4.567, 7.268], [4.154, 10.496, 7.277], [6.23, 8.884, 7.264], [2.078, 8.885, 7.264], [6.229, 2.958, 7.268], [2.076, 2.957, 7.269], [-0.002, 5.878, 9.385], [4.148, 5.886, 9.388], [8.312, 11.81, 9.403], [4.155, 11.807, 9.408], [6.229, 7.261, 9.357], [2.07, 7.266, 9.359], [6.234, 1.347, 9.372], [2.079, 1.352, 9.378], [6.222, 9.26, 11.003], [6.244, 3.359, 11.008], [2.077, 3.359, 11.026], [2.069, 9.262, 11.011], [0.004, 4.789, 11.596], [8.298, 10.677, 11.599], [4.148, 10.673, 11.603], [4.165, 4.774, 11.588], [2.101, 2.548, 14.755], [7.518, 1.536, 14.853], [0.564, 8.058, 14.807], [5.856, 6.903, 14.802], [3.702, 9.104, 14.904], [6.681, 10.14, 14.788], [2.921, 5.781, 14.749], [5.179, 3.714, 14.868], [4.429, 0.492, 14.92], [1.47, 11.226, 14.92], [8.178, 4.782, 14.924], [4.812, 10.466, 15.636], [3.238, 3.925, 15.477], [7.822, 11.487, 15.539], [1.766, 9.255, 15.675], [0.261, 2.947, 15.684], [7.012, 8.215, 15.534], [3.942, 7.105, 15.642], [6.353, 5.031, 15.606], [1.116, 6.214, 15.916], [2.569, 0.751, 15.657], [5.643, 1.825, 15.828], [5.672, 9.042, 17.103], [0.342, 10.011, 17.09], [2.592, 7.884, 17.083], [1.766, 4.348, 16.968], [3.398, 11.16, 17.163], [7.036, 3.621, 17.115], [3.945, 2.528, 17.006], [6.406, 0.095, 16.996], [1.091, 1.397, 17.162], [4.788, 5.746, 17.115], [7.625, 6.836, 17.031], [2.298, 2.859, 18.394], [7.377, 1.735, 18.219], [4.742, 0.839, 18.249], [2.845, 5.989, 18.15], [8.393, 5.052, 18.291], [5.178, 3.818, 18.28], [3.963, 9.315, 18.453], [0.745, 8.027, 18.176], [6.033, 7.257, 18.401], [1.548, 11.371, 18.446], [6.882, 10.36, 18.383], [2.842, 1.017, 19.439], [8.149, 0.125, 19.575], [5.035, 10.874, 19.515], [3.571, 4.445, 19.556], [0.378, 3.142, 19.466], [5.802, 2.312, 19.671], [4.124, 7.349, 19.462], [1.308, 6.597, 19.619], [6.501, 5.265, 19.407], [1.997, 9.478, 19.407], [7.478, 8.709, 19.554], [1.657, 4.662, 20.543], [7.061, 3.691, 20.898], [3.88, 2.503, 20.754], [2.599, 8.05, 20.877], [7.625, 6.839, 20.608], [4.965, 5.844, 20.829], [3.141, 11.07, 20.685], [0.411, 10.136, 20.822], [5.526, 8.959, 20.634], [1.176, 1.557, 20.831], [6.299, 0.416, 20.658], [2.268, 3.213, 22.071], [7.538, 1.739, 21.938], [4.496, 0.622, 21.904], [2.978, 6.124, 21.83], [8.44, 5.302, 22.009], [5.115, 3.983, 21.916], [3.92, 9.446, 22.052], [0.686, 8.2, 21.94], [6.083, 7.388, 22.084], [1.484, 11.623, 22.065], [6.761, 10.376, 21.83], [1.44, 6.7, 23.296], [6.54, 5.43, 23.077], [3.547, 4.653, 23.25], [2.03, 9.793, 23.113], [7.42, 8.856, 23.282], [4.161, 7.518, 23.259], [2.771, 1.284, 23.049], [7.908, -0.024, 23.238], [5.223, 10.903, 23.31], [0.344, 3.308, 23.024], [5.683, 2.284, 23.082]]}}], "notes_on_the_results": {"notes": ["the relaxation of cells 1 and 2 stopped before it had settled, so those values aren't a fully relaxed interface's", "at this strain the contact's ideal crystal is unstable, and distorts in the cell as it does in the bulk; the interface energy is rough, since a thin film needn't distort just as that bulk does, and each 0.03 eV an atom between them is worth about 0.3 J/m², or 35% of the interface energy", "at electron barriers under 0.17 eV the Fermi level is inside r²SCAN's own conduction band, whose electrons may hold the barrier up", "at hole barriers under 0.05 eV the Fermi level is inside r²SCAN's own valence band, whose holes may hold the barrier up", "the search could add or remove atoms at the chemical potentials given, as if from a reservoir, and the interface energy includes what that gained; had the two crystals been their only source, with pure elements left over or the alloy's proportions shifted, the same cells would give 1.57 J/m², or less if those elements reacted in turn", "the calculated gap is 0.2 to 0.4 eV narrower than the measured one"]}, "run_times": ["structure search with the learned potential PET-MAD, 5 runs (106 to 238 atoms): 500 to 980 s each on 16 vCPUs (AMD EPYC, Intel Xeon).", "r²SCAN relaxation in our DFT code (165 atoms): 1,606 s on 16 vCPUs (AMD EPYC).", "r²SCAN single point in our DFT code (165 atoms): 948 s on 16 vCPUs (AMD EPYC).", "r²SCAN relaxation in our DFT code, 2 runs (225 to 238 atoms): 1,020 to 1,268 s each on 60 vCPUs (AMD EPYC).", "r²SCAN single point in our DFT code, 2 runs (225 to 238 atoms): 234 to 240 s each on 60 vCPUs (AMD EPYC).", "relaxation of the strained bulk contact with the learned potential PET-MAD, 3 runs (2 atoms): 9 to 10 s each on 4 vCPUs (AMD EPYC).", "relaxations of a shaken bulk supercell with the learned potential PET-MAD, 3 runs (64 to 96 atoms): 36 to 98 s each on 16 vCPUs (AMD EPYC, Intel Xeon).", "r²SCAN relaxation of a bulk supercell of the contact in our DFT code, 3 runs (64 to 96 atoms): 249 to 1,106 s each on 16 vCPUs (Intel Xeon).", "r²SCAN single point of a bulk supercell of the contact in our DFT code, 6 runs (64 to 96 atoms): 48 to 490 s each on 16 vCPUs (AMD EPYC, Intel Xeon).", "r²SCAN single points of the bulk references in our DFT code (2 atoms): 4 s on 16 vCPUs (AMD EPYC)."]}